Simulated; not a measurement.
{"formula": "C18H28N2O9", "space_group": "C2", "property": "electric field gradients and quadrupole couplings", "method": {"name": "r²SCAN+rVV10", "program": "dft", "known_error": "In our tests on 74 crystals, 83 quadrupole couplings of various elements lay typically 10% from the measured ones, and within 25% four times in five, though small ones can be far off."}, "notes": ["The gradients are for atoms at rest. Vzz is the tensor's principal value of largest size. A coupling is the size of eQVzz/h, for the isotope's tabulated quadrupole moment Q (Stone, IAEA, INDC(NDS)-0833, 2021). A site's number counts its element's sites in the structure's order.", "Our tests had no ²H, and no ¹⁴N in a molecule. Where water or a CH₃, NH₃ or NH₄ group turns, a measured coupling is an average, and can be far smaller.", "The remaining notes are on the crystal's structure and ground state.", "In a crystal of molecules, the gap in r²SCAN+rVV10 was typically 35 to 45% narrower than by G₀W₀ in our tests."], "caution": "Some of these results are doubtful; see the notes after them.", "structure": {"cell": {"a": 9.983, "b": 7.096, "c": 13.832, "beta": 92.54}, "sites": [["C", "4c", 0.1153, 0, 0.3981], ["C", "4c", 0.1229, 0.652, 0.1385], ["C", "4c", 0.1181, 0.4484, 0.6441], ["C", "4c", 0.1524, 0.8469, 0.3426], ["C", "4c", 0.1551, 0.6011, 0.5881], ["C", "4c", 0.1736, 0.157, 0.742], ["C", "4c", 0.2114, 0.1281, 0.433], ["C", "4c", 0.2138, 0.3195, 0.6795], ["C", "4c", 0.2252, 0.1741, 0.8478], ["H", "4c", 0.0109, 0.0196, 0.4142], ["H", "4c", 0.0138, 0.4287, 0.6612], ["H", "4c", 0.0437, 0.0393, 0.046], ["H", "4c", 0.0643, 0.1466, 0.7416], ["H", "4c", 0.0763, 0.7484, 0.3159], ["H", "4c", 0.0844, 0.3882, 0.8769], ["H", "4c", 0.0798, 0.6999, 0.5609], ["H", "4c", 0.0989, 0.7611, 0.9134], ["H", "4c", 0.1789, 0.3179, 0.1614], ["H", "4c", 0.179, 0.064, 0.89], ["H", "4c", 0.1829, 0.2477, 0.4764], ["H", "4c", 0.2062, 0.3525, 0.9625], ["H", "4c", 0.2105, 0.0229, 0.7145], ["H", "4c", 0.2385, 0.4666, 0.8605], ["O", "2a", 0, 0.1252, 0], ["O", "4c", 0.0553, 0.7941, 0.1133], ["O", "4c", 0.0765, 0.4901, 0.1543], ["O", "4c", 0.1967, 0.743, 0.9325], ["O", "4c", 0.2468, 0.2135, 0.1613], ["N", "4c", 0.1852, 0.3566, 0.8891]], "relaxed_in": "r²SCAN+rVV10", "starting_structure": "a measured one from the Crystallography Open Database"}, "values": {"sites": {"C1": {"Vzz_1e21_V_per_m2": 2.94, "asymmetry": 0.18}, "C2": {"Vzz_1e21_V_per_m2": 3.81, "asymmetry": 0.29}, "C3": {"Vzz_1e21_V_per_m2": 2.83, "asymmetry": 0.19}, "C4": {"Vzz_1e21_V_per_m2": 2.78, "asymmetry": 0.15}, "C5": {"Vzz_1e21_V_per_m2": 3.01, "asymmetry": 0.15}, "C6": {"Vzz_1e21_V_per_m2": 1.05, "asymmetry": 0.92}, "C7": {"Vzz_1e21_V_per_m2": 3.06, "asymmetry": 0.09}, "C8": {"Vzz_1e21_V_per_m2": 2.66, "asymmetry": 0.41}, "C9": {"Vzz_1e21_V_per_m2": 3.34, "asymmetry": 0.39}, "H1": {"Vzz_1e21_V_per_m2": 2.87, "asymmetry": 0.06, "isotope": "2H", "quadrupole_coupling_size_MHz": 0.198, "highest_NQR_line_MHz": 0.152}, "H2": {"Vzz_1e21_V_per_m2": 2.84, "asymmetry": 0.08, "isotope": "2H", "quadrupole_coupling_size_MHz": 0.197, "highest_NQR_line_MHz": 0.151}, "H3": {"Vzz_1e21_V_per_m2": 3.98, "asymmetry": 0.11, "isotope": "2H", "quadrupole_coupling_size_MHz": 0.275, "highest_NQR_line_MHz": 0.214}, "H4": {"Vzz_1e21_V_per_m2": 2.69, "asymmetry": 0.03, "isotope": "2H", "quadrupole_coupling_size_MHz": 0.186, "highest_NQR_line_MHz": 0.141}, "H5": {"Vzz_1e21_V_per_m2": 2.84, "asymmetry": 0.07, "isotope": "2H", "quadrupole_coupling_size_MHz": 0.196, "highest_NQR_line_MHz": 0.151}, "H6": {"Vzz_1e21_V_per_m2": 2.56, "asymmetry": 0.06, "isotope": "2H", "quadrupole_coupling_size_MHz": 0.177, "highest_NQR_line_MHz": 0.135}, "H7": {"Vzz_1e21_V_per_m2": 2.92, "asymmetry": 0.05, "isotope": "2H", "quadrupole_coupling_size_MHz": 0.202, "highest_NQR_line_MHz": 0.154}, "H8": {"Vzz_1e21_V_per_m2": 2.33, "asymmetry": 0.27, "isotope": "2H", "quadrupole_coupling_size_MHz": 0.161, "highest_NQR_line_MHz": 0.131}, "H9": {"Vzz_1e21_V_per_m2": 2.46, "asymmetry": 0.28, "isotope": "2H", "quadrupole_coupling_size_MHz": 0.17, "highest_NQR_line_MHz": 0.14}, "H10": {"Vzz_1e21_V_per_m2": 2.62, "asymmetry": 0.04, "isotope": "2H", "quadrupole_coupling_size_MHz": 0.181, "highest_NQR_line_MHz": 0.138}, "H11": {"Vzz_1e21_V_per_m2": 2.85, "asymmetry": 0.06, "isotope": "2H", "quadrupole_coupling_size_MHz": 0.197, "highest_NQR_line_MHz": 0.151}, "H12": {"Vzz_1e21_V_per_m2": 2.88, "asymmetry": 0.04, "isotope": "2H", "quadrupole_coupling_size_MHz": 0.199, "highest_NQR_line_MHz": 0.151}, "H13": {"Vzz_1e21_V_per_m2": 2.7, "asymmetry": 0.02, "isotope": "2H", "quadrupole_coupling_size_MHz": 0.187, "highest_NQR_line_MHz": 0.141}, "H14": {"Vzz_1e21_V_per_m2": 2.66, "asymmetry": 0.05, "isotope": "2H", "quadrupole_coupling_size_MHz": 0.184, "highest_NQR_line_MHz": 0.14}, "O1": {"Vzz_1e21_V_per_m2": -14.8, "asymmetry": 0.82, "isotope": "17O", "quadrupole_coupling_size_MHz": 9.16, "highest_NQR_line_MHz": 2.5}, "O2": {"Vzz_1e21_V_per_m2": -12.0, "asymmetry": 0.6, "isotope": "17O", "quadrupole_coupling_size_MHz": 7.4, "highest_NQR_line_MHz": 2.09}, "O3": {"Vzz_1e21_V_per_m2": -11.5, "asymmetry": 0.77, "isotope": "17O", "quadrupole_coupling_size_MHz": 7.1, "highest_NQR_line_MHz": 1.95}, "O4": {"Vzz_1e21_V_per_m2": 28.0, "asymmetry": 0.66, "isotope": "17O", "quadrupole_coupling_size_MHz": 17.4, "highest_NQR_line_MHz": 4.86}, "O5": {"Vzz_1e21_V_per_m2": 28.6, "asymmetry": 0.67, "isotope": "17O", "quadrupole_coupling_size_MHz": 17.7, "highest_NQR_line_MHz": 4.94}, "N": {"Vzz_1e21_V_per_m2": 2.37, "asymmetry": 0.21, "Vzz_axis": "towards a neighbouring C", "isotope": "14N", "quadrupole_coupling_size_MHz": 1.17, "highest_NQR_line_MHz": 0.939}}}, "ground_state": {"method": "r²SCAN+rVV10", "program": "dft", "energy_above_hull_meV_per_atom": 223, "magnetic_order": "none"}, "notes_on_the_results": {"notes": ["By Löwdin's projections, N's p orbital along the axis of Vzz holds 1.26 electrons, and the two across it 1.41 each on average. These counts move charge from anions to cations, so they compare only between sites with like neighbours, and to about 0.03 electron. In our tests an imbalance of under 0.2 electron followed the gradient poorly.", "Where the asymmetry is near 1, Vzz's sign and axis say little."]}, "run_times": {"this_property": ["r²SCAN+rVV10 single point with electric field gradients (57 atoms, 96 k-points): 22 s on 16 vCPUs (AMD EPYC).", "r²SCAN+rVV10 single point (57 atoms, 96 k-points): 34 s on 16 vCPUs (AMD EPYC).", "Together these used 15 vCPU-minutes."]}}